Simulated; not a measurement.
{"formula": "Cs2PoCl6", "space_group": "Fm-3m", "property": "effective masses", "method": {"name": "r²SCAN+rVV10 without spin–orbit coupling or phonons, as the bare bands' conductivity masses, averaged over each edge's carriers at 300 K", "program": "The DFT code and BoltzTraP2 26.3.1", "known_error": "Without spin–orbit coupling, masses in compounds of Tl, Pb, Bi, Po or At can be far off, and in our tests on two lead chalcogenides were about four times the measured ones or more."}, "notes": ["The distance to the next band is the least at one k-point, among the states within 0.1 eV of the edge.", "Spin–orbit coupling on its heavy atoms can change the masses markedly.", "The remaining notes are on the crystal's structure and ground state.", "Nearly all the compounds of Po from which the hull is built are copies of like elements' compounds, so a missing competing phase is likelier than usual.", "Without spin–orbit coupling, the gap in r²SCAN+rVV10 of a compound of Pb, Bi or Po can be far wider than the real one, as it is in PbTe and Bi₂Te₃.", "With spin–orbit coupling a gap in r²SCAN+rVV10 is usually too narrow, so it needn't be nearer the real one than the gap without."], "caution": "Some of these results are doubtful; see the notes after them.", "structure": {"cell": {"a": 10.457}, "sites": [["Cs", "8c", 0.25, 0.25, 0.25], ["Po", "4a", 0, 0, 0], ["Cl", "24e", 0.2493, 0, 0]], "relaxed_in": "r²SCAN+rVV10", "starting_structure": "a calculated one, made by putting other elements into a structure from the Materials Project or the Crystallography Open Database, with its cell estimated from like compounds, by learned potentials and a fit to DFT's volumes"}, "values": {"electron_mass_mₑ": 0.66, "electron_density_of_states_mass_mₑ": 1.7, "effective_density_of_conduction_states_at_300_K_per_cm3": 5.6e+19, "conduction_bottom_at": "L", "distance_to_the_next_conduction_band_eV": 0.69, "hole_mass_mₑ": 2.5, "hole_density_of_states_mass_mₑ": 9.0, "effective_density_of_valence_states_at_300_K_per_cm3": 6.8e+20, "valence_top_at": "W", "distance_to_the_next_valence_band_eV": 0.46}, "ground_state": {"method": "r²SCAN+rVV10", "program": "dft", "energy_above_hull_meV_per_atom": 0, "magnetic_order": "none"}, "notes_on_the_results": {"notes": ["With spin–orbit coupling the conduction bottom is at Γ, so the electrons' masses may differ from these."]}, "run_times": {"this_property": ["r²SCAN+rVV10 single point with band energies (9 atoms, 3×3×3 k-mesh, bands at 16 k-points): 14 s on 4 vCPUs (Intel Xeon).", "r²SCAN+rVV10 single point with band energies, 4 runs (9 atoms, 3×3×3 k-mesh): from 7 s (bands at 96 k-points) to 25 s (bands at 320 k-points) on 16 vCPUs, summing to 73 s.", "BoltzTraP2, band interpolation and Boltzmann transport (9 atoms, 4 bands, 286 irreducible k-points): 4 s on 4 vCPUs (AMD EPYC).", "Together these used 21 vCPU-minutes."]}}